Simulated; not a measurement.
{"series": "Permittivity and gap: anatase TiO₂ with n times 1 Y for Ti and 1 P for Ti, in the lowest arrangement found, stress-free", "what_changes": "the share", "about": "These values are gathered from the members' own records, and the series may have further members that aren't given here. A pair of members is compared in the methods that have both. The methods disagree on it if two put it in opposite orders, each by more than any stated margin, and it's otherwise too close to tell if one is within that margin. Signs are counted likewise. A percentage is null where the mean size is within the margin. Agreement between methods doesn't show that they're right.", "quantities": [{"quantity": "1000 over the mean static permittivity", "methods_and_checks": [{"for": ["n = 0"], "about": "DFT in VASP at 0 K, in small ordered cells, from structures that the learned potential PET-MAD proposed. Each functional has its own relaxations. A ferroelectric cell's permittivity is that of one frozen domain. So a dopant or strain that makes it more polar can lower it here, and yet raise it at room temperature, by bringing the Curie point nearer. No such permittivity has a check against measurements. Of the checks against measurements that bear on such cells, r²SCAN+rVV10 passed 1 and missed 2, as the members' records say."}, {"for": ["n = 1 in 16 formula units, Ti₁₄YPO₃₂", "n = 1 in 8 formula units, Ti₆YPO₁₆"], "about": "DFT in VASP at 0 K, in small ordered cells, from structures that the learned potential PET-MAD proposed. Each functional has its own relaxations. A ferroelectric cell's permittivity is that of one frozen domain. So a dopant or strain that makes it more polar can lower it here, and yet raise it at room temperature, by bringing the Curie point nearer. No such permittivity has a check against measurements. Of the checks against measurements that bear on such cells, r²SCAN+rVV10 passed 1 and missed 3, as the members' records say. It missed the check of changes with doping and alloying. A doped cell is one arrangement in one shape of cell, either of which can decide the sign of a change."}], "members": [{"member": "n = 0", "r²SCAN+rVV10": 21.0, "PBEsol": 19.3, "LDA": 22.4}, {"member": "n = 1 in 16 formula units, Ti₁₄YPO₃₂", "note": "As the cell repeats, its added Y and P atoms form endless rows of sites under 4 Å apart. By formal charges, its ions' shifts give a polarisation in µC/cm² of 6.3 in r²SCAN+rVV10, 5.8 in PBEsol and 6.3 in the LDA. Its own record lists a doubt.", "r²SCAN+rVV10": 18.1, "PBEsol": 17.8, "LDA": 22.9}, {"member": "n = 1 in 8 formula units, Ti₆YPO₁₆", "note": "As the cell repeats, its added Y and P atoms form endless sheets of sites under 4 Å apart. By formal charges, its ions' shifts give a polarisation in µC/cm² of 6.3 in r²SCAN+rVV10, 6.2 in PBEsol and 4.3 in the LDA. Its own record lists a doubt.", "r²SCAN+rVV10": 39.6, "PBEsol": 38.1, "LDA": 41.4}], "agreement": {"margin": 0.5, "all methods": {"on_each_member's_sign": {"agree": 3, "disagree": 0}, "on_each_pair's_order": {"agree": 2, "disagree": 0, "too_close_to_tell": 1}}, "PBEsol against r²SCAN+rVV10": {"on_each_member's_sign": {"agree": 3, "disagree": 0}, "on_each_pair's_order": {"agree": 3, "disagree": 0}, "mean_difference": -1.17, "mean_absolute_difference_as_percent_of_the_mean_size": 4.4, "mean_absolute_difference_in_changes_between_members_as_percent_of_their_mean_size": 6.5}, "LDA against r²SCAN+rVV10": {"on_each_member's_sign": {"agree": 3, "disagree": 0}, "on_each_pair's_order": {"agree": 2, "disagree": 0, "too_close_to_tell": 1}, "mean_difference": 2.67, "mean_absolute_difference_as_percent_of_the_mean_size": 10.2, "mean_absolute_difference_in_changes_between_members_as_percent_of_their_mean_size": 15.8}}}, {"quantity": "the permittivity between fields of ±1 MV/cm along the most polarisable axis", "methods_and_checks": [{"for": ["n = 0"], "about": "DFT in VASP at 0 K, in small ordered cells, from structures that the learned potential PET-MAD proposed. Each functional has its own relaxations. Of the checks against measurements that bear on such cells, r²SCAN+rVV10 passed none and missed 1, as the members' records say."}, {"for": ["n = 1 in 16 formula units, Ti₁₄YPO₃₂", "n = 1 in 8 formula units, Ti₆YPO₁₆"], "about": "DFT in VASP at 0 K, in small ordered cells, from structures that the learned potential PET-MAD proposed. Each functional has its own relaxations. Of the checks against measurements that bear on such cells, r²SCAN+rVV10 passed none and missed 1, as the members' records say. A doped cell is one arrangement in one shape of cell, either of which can decide the sign of a change."}], "members": [{"member": "n = 0", "r²SCAN+rVV10": 57.3, "PBEsol": 62.6, "LDA": 53.1}, {"member": "n = 1 in 16 formula units, Ti₁₄YPO₃₂", "note": "As the cell repeats, its added Y and P atoms form endless rows of sites under 4 Å apart. Its own record lists a doubt.", "r²SCAN+rVV10": 60.7, "PBEsol": 61.5, "LDA": 53.6}, {"member": "n = 1 in 8 formula units, Ti₆YPO₁₆", "note": "As the cell repeats, its added Y and P atoms form endless sheets of sites under 4 Å apart. Its own record lists a doubt.", "r²SCAN+rVV10": 35.2, "PBEsol": 36.0, "LDA": 32.2}], "agreement": {"margin": 1.6, "all methods": {"on_each_member's_sign": {"agree": 3, "disagree": 0}, "on_each_pair's_order": {"agree": 2, "disagree": 0, "too_close_to_tell": 1}}, "PBEsol against r²SCAN+rVV10": {"on_each_member's_sign": {"agree": 3, "disagree": 0}, "on_each_pair's_order": {"agree": 2, "disagree": 0, "too_close_to_tell": 1}, "mean_difference": 2.3, "mean_absolute_difference_as_percent_of_the_mean_size": 4.5, "mean_absolute_difference_in_changes_between_members_as_percent_of_their_mean_size": 17.6}, "LDA against r²SCAN+rVV10": {"on_each_member's_sign": {"agree": 3, "disagree": 0}, "on_each_pair's_order": {"agree": 2, "disagree": 0, "too_close_to_tell": 1}, "mean_difference": -4.77, "mean_absolute_difference_as_percent_of_the_mean_size": 9.3, "mean_absolute_difference_in_changes_between_members_as_percent_of_their_mean_size": 16.1}}}, {"quantity": "the gap, in eV", "methods_and_checks": [{"for": ["n = 0"], "about": "DFT in VASP at 0 K, in small ordered cells, from structures that the learned potential PET-MAD proposed. Each functional has its own relaxations, but for the hybrids and any G₀W₀, which are on the r²SCAN+rVV10 structures. Of the checks against measurements that bear on such cells, HSE06 passed 1 and missed none, as the members' records say."}, {"for": ["n = 1 in 16 formula units, Ti₁₄YPO₃₂", "n = 1 in 8 formula units, Ti₆YPO₁₆"], "about": "DFT in VASP at 0 K, in small ordered cells, from structures that the learned potential PET-MAD proposed. Each functional has its own relaxations, but for the hybrids and any G₀W₀, which are on the r²SCAN+rVV10 structures. Of the checks against measurements that bear on such cells, HSE06 passed 1 and missed none, as the members' records say. A doped cell is one arrangement in one shape of cell, either of which can decide the sign of a change."}], "members": [{"member": "n = 0", "r²SCAN+rVV10": 2.55, "PBEsol": 2.14, "LDA": 2.11, "HSE06": 3.69, "dielectric-dependent hybrid": 3.5, "G₀W₀": 3.91}, {"member": "n = 1 in 16 formula units, Ti₁₄YPO₃₂", "note": "As the cell repeats, its added Y and P atoms form endless rows of sites under 4 Å apart. Its own record lists a doubt.", "r²SCAN+rVV10": 2.51, "PBEsol": 2.13, "LDA": 2.1, "HSE06": 3.65, "dielectric-dependent hybrid": 3.62}, {"member": "n = 1 in 8 formula units, Ti₆YPO₁₆", "note": "As the cell repeats, its added Y and P atoms form endless sheets of sites under 4 Å apart. Its own record lists a doubt.", "r²SCAN+rVV10": 2.61, "PBEsol": 2.22, "LDA": 2.29, "HSE06": 3.79, "dielectric-dependent hybrid": 3.84}], "agreement": {"margin": 0.02, "all methods": {"on_each_member's_sign": {"agree": 3, "disagree": 0}, "on_each_pair's_order": {"agree": 2, "disagree": 1}}, "PBEsol against r²SCAN+rVV10": {"on_each_member's_sign": {"agree": 3, "disagree": 0}, "on_each_pair's_order": {"agree": 2, "disagree": 0, "too_close_to_tell": 1}, "mean_difference": -0.393, "mean_absolute_difference_as_percent_of_the_mean_size": 15.4, "mean_absolute_difference_in_changes_between_members_as_percent_of_their_mean_size": 30.0}, "LDA against r²SCAN+rVV10": {"on_each_member's_sign": {"agree": 3, "disagree": 0}, "on_each_pair's_order": {"agree": 2, "disagree": 0, "too_close_to_tell": 1}, "mean_difference": -0.39, "mean_absolute_difference_as_percent_of_the_mean_size": 15.3, "mean_absolute_difference_in_changes_between_members_as_percent_of_their_mean_size": 120.0}, "HSE06 against r²SCAN+rVV10": {"on_each_member's_sign": {"agree": 3, "disagree": 0}, "on_each_pair's_order": {"agree": 3, "disagree": 0}, "mean_difference": 1.15, "mean_absolute_difference_as_percent_of_the_mean_size": 45.1, "mean_absolute_difference_in_changes_between_members_as_percent_of_their_mean_size": 40.0}, "dielectric-dependent hybrid against r²SCAN+rVV10": {"on_each_member's_sign": {"agree": 3, "disagree": 0}, "on_each_pair's_order": {"agree": 2, "disagree": 1}, "mean_difference": 1.1, "mean_absolute_difference_as_percent_of_the_mean_size": 42.9, "mean_absolute_difference_in_changes_between_members_as_percent_of_their_mean_size": 280.0}}}]}